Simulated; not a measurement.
{"formula": "Sr4Si2O7F2", "space_group": "P2_1/c", "property": "band gap", "method": {"name": "HSE06, without phonons or spin–orbit coupling, but for the values that name the coupling", "program": "dft"}, "notes": ["Coordinates of k are in the reciprocal axes of the conventional cell."], "values": {"band_gap_eV": 6.08, "gap_type": "indirect", "valence_top_at": "zone-boundary point k = (0.5, 0, 0)", "conduction_bottom_at": "Γ", "least_direct_gap_eV": 6.13, "least_direct_gap_at": "Γ", "band_gap_with_spin_orbit_eV": 6.08}, "structure": {"cell": {"a": 7.951, "b": 11.092, "c": 11.314, "beta": 110.26}, "sites": [["Sr", "4e", 0.0297, 0.0885, 0.3051], ["Sr", "4e", 0.1692, 0.6363, 0.5795], ["Sr", "4e", 0.3371, 0.1361, 0.9192], ["Sr", "4e", 0.4669, 0.5767, 0.181], ["Si", "4e", 0.1474, 0.199, 0.6288], ["Si", "4e", 0.2654, 0.7, 0.8668], ["O", "4e", 0.06, 0.7268, 0.8708], ["O", "4e", 0.132, 0.2329, 0.4859], ["O", "4e", 0.1999, 0.06, 0.6691], ["O", "4e", 0.2684, 0.2115, 0.2389], ["O", "4e", 0.2793, 0.5609, 0.8276], ["O", "4e", 0.2721, 0.7111, 0.2543], ["O", "4e", 0.3954, 0.7343, 0.0076], ["F", "4e", 0.0746, 0.0061, 0.9013], ["F", "4e", 0.4265, 0.503, 0.6034]], "relaxed_in": "r²SCAN", "starting_structure": "a guess, made by putting other elements into another crystal's structure, and relaxing or resizing it with learned potentials"}, "ground_state": {"method": "r²SCAN", "program": "dft", "energy_above_hull_meV_per_atom": 0, "band_gap_eV": 5.0, "magnetic_order": "none"}, "notes_on_the_results": {"notes": ["Spin–orbit coupling doesn't change the gap in r²SCAN on this structure, and so is taken not to change HSE06's."], "on_the_method": {"known_error": "In our tests on 19 crystals other than halides to which it gave over 6 eV, HSE06 missed the measured gap, mostly an edge of absorption, by 0.65 eV on average, and was usually too narrow."}}, "run_times": {"this_property": ["HSE06 single point with band energies (60 atoms, 6 k-points, bands at 6 k-points): 51 s on 32 vCPUs (AMD EPYC).", "r²SCAN+SOC single point with band energies (60 atoms, 12 k-points, with a search for the band edges over many further k-points): 76 s on 16 vCPUs (AMD EPYC).", "Together these used 47 vCPU-minutes.", "Of these, the runs added for a study of the band edges with spin–orbit coupling (methods run: r²SCAN+SOC) used 20 vCPU-minutes.", "A calculation may also rest on runs that weren't added for it."]}}